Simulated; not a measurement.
{"formula": "SrAu2GeSe4", "space_group": "I222", "property": "Raman spectrum", "method": {"name": "harmonic modes at Γ, from force constants by displacements in r²SCAN+rVV10, and Born charges and Raman tensors by perturbation theory in r²SCAN, with Placzek's formula for a powder's areas at 532 nm and 300 K, off resonance", "program": "The DFT code, with our own scripts for the modes, their symmetries and their areas", "known_error": "In our tests on 40 insulators, half of 110 measured Raman lines were met within 1.4%, and nine in ten within 7%; the line of largest area was the one that is measured strongest in 8 of 10 crystals (whose spectra we took from memory), and no efficiency was set against a measured one."}, "notes": ["Strongest means of largest area. Widths aren't calculated, and a narrow line may stand taller.", "Only a few kinds of bond are examined in naming a mode's motion, so it may also stretch others.", "Stability away from Γ wasn't calculated.", "The values leave out spin–orbit coupling."], "caution": "Some of these results are doubtful; see the notes after them.", "values": {"lines_allowed_by_symmetry": 21, "strongest_line_cm-1": 188, "strongest_line_percent_of_area": 57, "strongest_line_efficiency_1e-9_per_cm_per_sr": 11000, "total_efficiency_1e-9_per_cm_per_sr": 19000, "lines": [{"frequency_cm-1": 23, "symmetry": "B1", "area_percent_of_strongest": null, "kinetic_energy_and_motion": "Sr 57%, Se 25%, Au 18%"}, {"frequency_cm-1": 29, "symmetry": "B3", "area_percent_of_strongest": null, "kinetic_energy_and_motion": "Sr 59%, Se 29%"}, {"frequency_cm-1": 50, "symmetry": "B3", "area_percent_of_strongest": null, "kinetic_energy_and_motion": "Au 89%"}, {"frequency_cm-1": 60, "symmetry": "B2", "area_percent_of_strongest": 2, "kinetic_energy_and_motion": "Au 53%, Se 24%, Sr 17%"}, {"frequency_cm-1": 61, "symmetry": "B1", "area_percent_of_strongest": "<1", "kinetic_energy_and_motion": "Se 39%, Ge 26%, Au 26%"}, {"frequency_cm-1": 68, "symmetry": "B1", "area_percent_of_strongest": 8, "kinetic_energy_and_motion": "Au 74%, Se 22%"}, {"frequency_cm-1": 76, "symmetry": "A", "area_percent_of_strongest": 8, "kinetic_energy_and_motion": "Au 99%"}, {"frequency_cm-1": 106, "symmetry": "B3", "area_percent_of_strongest": "<1", "kinetic_energy_and_motion": "Se 67%, Sr 23%"}, {"frequency_cm-1": 109, "symmetry": "B2", "area_percent_of_strongest": "<1", "kinetic_energy_and_motion": "Se 44%, Sr 33%, Ge 22%"}, {"frequency_cm-1": 115, "symmetry": "B1", "area_percent_of_strongest": "<1", "kinetic_energy_and_motion": "Se 76%, Sr 23%"}, {"frequency_cm-1": 120, "symmetry": "B3", "area_percent_of_strongest": 3, "kinetic_energy_and_motion": "Se 57%, Ge 27%"}, {"frequency_cm-1": 121, "symmetry": "A", "area_percent_of_strongest": 6, "kinetic_energy_and_motion": "Se 99%"}, {"frequency_cm-1": 150, "symmetry": "B2", "area_percent_of_strongest": "<1", "kinetic_energy_and_motion": "Se 57%, Sr 40%"}, {"frequency_cm-1": 188, "symmetry": "A", "area_percent_of_strongest": 100, "kinetic_energy_and_motion": "Se 100%"}, {"frequency_cm-1": 191, "symmetry": "B2", "area_percent_of_strongest": 13, "kinetic_energy_and_motion": "Se 99%; stretches Au–Se"}, {"frequency_cm-1": 194, "symmetry": "A", "area_percent_of_strongest": 26, "kinetic_energy_and_motion": "Se 100%"}, {"frequency_cm-1": 221, "symmetry": "B3", "area_percent_of_strongest": 2, "kinetic_energy_and_motion": "Se 62%, Au 37%; stretches Au–Se"}, {"frequency_cm-1": 228, "symmetry": "B1", "area_percent_of_strongest": 3, "kinetic_energy_and_motion": "Se 63%, Au 36%; stretches Au–Se"}, {"frequency_cm-1": 258, "symmetry": "B3", "area_percent_of_strongest": 2, "kinetic_energy_and_motion": "Ge 55%, Se 44%; stretches Ge–Se"}, {"frequency_cm-1": 271, "symmetry": "B2", "area_percent_of_strongest": "<1", "kinetic_energy_and_motion": "Ge 61%, Se 39%; stretches Ge–Se"}, {"frequency_cm-1": 271, "symmetry": "B1", "area_percent_of_strongest": "<1", "kinetic_energy_and_motion": "Ge 61%, Se 39%; stretches Ge–Se"}], "optical_modes_by_where_symmetry_allows_them": {"Raman": "4A", "Raman and infrared": "6B1 + 5B2 + 6B3"}, "mean_electronic_permittivity": 7.5}, "structure": {"cell": {"a": 6.666, "b": 7.751, "c": 8.175}, "sites": [["Sr", "2a", 0, 0, 0], ["Au", "4h", 0.5, 0.3103, 0], ["Ge", "2d", 0, 0.5, 0], ["Se", "8k", 0.2009, 0.3219, 0.1726]], "relaxed_in": "r²SCAN+rVV10", "starting_structure": "a calculated one, made by putting other elements into a structure from the Materials Project or the Crystallography Open Database and relaxing it with the learned potential PET-OMat"}, "ground_state": {"method": "r²SCAN+rVV10", "program": "dft", "energy_above_hull_meV_per_atom": 33, "magnetic_order": "none"}, "notes_on_the_results": {"notes": ["Its lines under 50 cm⁻¹ aren't counted among the strongest, in the shares or in the efficiencies. They lie close to the laser's own line, and their areas go nearly as the inverse square of an unsure frequency. As calculated, and in percent of the strongest line above 50 cm⁻¹, those areas are 2 at 23, 6 at 29 and 50 at 50 cm⁻¹.", "In the vibration at 188 cm⁻¹, with the largest move of an atom taken as 0.1 Å, the first-order changes of length include +0.05 Å for Ge–Se (2.39 Å long), +0.08 Å for Au–Se (2.44 Å long) and −0.03 to −0.01 Å for Sr–Se (3.16 to 3.61 Å long, and changing most at 3.61).", "With a least direct gap of only 0.71 eV in r²SCAN+rVV10, the Raman strengths are rough, and in our test a gap of 1.2 eV gave ZnO the wrong strongest line. They grow fast as a gap narrows, so any error in the gap shows in them, and a laser of 2.33 eV that is near the real gap, or above it, gives other strengths, by resonance.", "Polar modes are given at their transverse frequencies, with only the Raman area that is scattered within about 15 cm⁻¹ of those. Their longitudinal and oblique waves scatter at other frequencies, up to 279 cm⁻¹, and are left out of the lines, the total and the shares.", "The remaining notes are on the crystal's structure and ground state.", "At its size, the gap in r²SCAN+rVV10 is typically 20 to 40% too narrow, by our tests, and can be under half the real one."]}, "run_times": {"this_property": ["r²SCAN+rVV10 finite-difference Γ-point phonons with their ground state, 2 runs (8 atoms): 1.7 min (192 k-points) and 5.5 min (9×9×9 k-mesh) on 16 vCPUs (AMD EPYC).", "r²SCAN DFPT permittivity and Born charges with their ground state (8 atoms, 192 k-points, further k-points of its own for the field's response): 1.8 min on 4 vCPUs (Intel Xeon 6975P-C).", "r²SCAN DFPT Raman tensors and χ⁽²⁾ with their ground state (8 atoms, 4×4×4 k-mesh, 8×8×8 k-mesh for the density and further k-points of its own for the field's response): 7.6 min on 16 vCPUs (AMD EPYC).", "Together these used 4.0 vCPU-hours."]}}